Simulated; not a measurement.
{"formula": "Sm2SnS5", "space_group": "Pbam", "property": "elastic stiffness", "method": {"name": "r²SCAN, from the stresses under strains of about 1% with the atoms relaxed, at 0 K", "program": "our DFT code", "known_error": "In our tests of r²SCAN on semiconductors and insulators without moments, the bulk modulus was typically 6% from the measured one (167 crystals), and the shear modulus 4%, mostly too high (57)."}, "notes": ["The constants are the independent ones, in Voigt's notation, with x along a and y in the plane of a and b.", "The first three moduli are a polycrystal's, as Hill's means of Reuss's and Voigt's bounds, and they give the sound speeds and the Debye temperature. The hydrostatic bulk modulus is a single crystal's, in the limit of zero pressure. The minimum conductivity is Cahill's estimate of what vibrations alone would carry in the same solid fully disordered, at high temperature, and isn't the crystal's.", "An elastically stable crystal can still have unstable vibrations.", "With 4f held in the core, any softening from those electrons' order or their response to a strain is left out. In our tests on 19 such crystals of trivalent lanthanides, eight of them elements, the bulk modulus was typically 4% from the measured one.", "The values leave out spin–orbit coupling.", "The remaining notes are on the crystal's structure and ground state.", "Sm is calculated as trivalent, with its 4f electrons held in the core, so their moment and levels are left out. Its PAW file is pslibrary's, regenerated with an added f projector that was set by agreement with VASP.", "Sm's empty 4f level may really lie below the conduction band, and narrow the gap.", "The ground state's values with spin–orbit coupling are our DFT code's without it, plus the changes that VASP finds in r²SCAN, since our DFT code can't add it with our PAW files that hold 4f electrons in the core."], "caution": "The crystal's structure or ground state is in some doubt; see the notes after the results.", "structure": {"cell": {"a": 7.835, "b": 11.414, "c": 3.867}, "sites": [["Sm", "4g", 0.0356, 0.327, 0], ["Sn", "2b", 0, 0, 0.5], ["S", "2d", 0, 0.5, 0.5], ["S", "4g", 0.1711, 0.0912, 0], ["S", "4h", 0.1709, 0.8057, 0.5]], "relaxed_in": "r²SCAN", "starting_structure": "a calculated one from the Materials Project"}, "values": {"bulk_modulus_GPa": 81.6, "shear_modulus_GPa": 44.6, "young_modulus_GPa": 113, "poisson_ratio": 0.27, "elastically_stable": true, "elastic_constants_GPa": {"C11": 126, "C12": 42.0, "C13": 50.5, "C22": 138, "C23": 66.8, "C33": 161, "C44": 57.3, "C55": 46.1, "C66": 34.4}, "density_g_per_cm3": 5.57, "hydrostatic_bulk_modulus_GPa": 80.6, "bulk_modulus_bounds_GPa": [80.6, 82.7], "shear_modulus_bounds_GPa": [43.8, 45.3], "universal_anisotropy_index": 0.2, "bulk_over_shear_modulus": 1.83, "young_moduli_along_x_y_z_GPa": [106, 106, 121], "linear_compressibilities_along_x_y_z_per_TPa": [5.41, 4.27, 2.74], "longitudinal_sound_speed_km_per_s": 5.03, "transverse_sound_speed_km_per_s": 2.83, "mean_sound_speed_km_per_s": 3.15, "debye_temperature_K": 336, "minimum_lattice_thermal_conductivity_W_per_m_K": 0.77}, "ground_state": {"method": "r²SCAN", "program": "our DFT code", "energy_above_hull_meV_per_atom": 0, "magnetic_order_without_4f_moments": "none"}, "notes_on_the_results": {"notes": ["The remaining notes are on the crystal's structure and ground state.", "The ground state's band edges weren't searched for again with spin–orbit coupling, so its gap with that may be too wide.", "In r²SCAN, a gap as narrow as this crystal's is often half the real one, or less."]}, "run_times": {"this_property": ["Our DFT code, r²SCAN relaxation in a fixed cell for the elastic constants, 6 runs (16 atoms, 972 k-points): from 3.2 min (5 steps) to 4.0 min (6 steps) on 16 vCPUs (AMD EPYC), summing to 21 min."]}}